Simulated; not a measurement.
{"formula": "PdB2O4", "space_group": "I-42d", "property": "point defect", "of": {"defect": "O vacancy", "site": ["O", "8d", 0.2487, 0.25, 0.125]}, "method": {"name": "DD-RSH-CAM supercell at one k-point, with the atoms held where r²SCAN left them after a search in PBEsol, and corrected for its size", "program": "VASP 6.6.1, with our DFT code for the band gap and the permittivities, and pydefect 0.10.1 for the correction", "known_error": "Seven anion vacancies' levels were 0.2 eV from measured ones on average."}, "notes": ["VASP then ran DD-RSH-CAM on three of the defect's structures and on the perfect cell, with the atoms held. Those are the states that were stable in r²SCAN or might become so, and the hybrid hasn't tested any other charge. The valence-band top is the perfect cell's highest level, moved by r²SCAN's step from its k-point to the true top, and the gap of 4.8 eV is DD-RSH-CAM's by our DFT code. DD-RSH-CAM's share of exact exchange falls from 100% at short range to 24% at long range, which is the inverse of the crystal's electronic permittivity, and is half way between at 0.3 Å. Where a band edge is made of d levels whose shell isn't full, DD-RSH-CAM's gap can be far too wide: by 1 to 3 eV in the monoxides from MnO to NiO (Liu et al., 2020, J. Phys.: Condens. Matter 32, 015502). In our tests it is 0.7 eV too wide in TiO₂, whose shell is empty, and in LiCoO₂, whose cobalt has no moment, it is 6.5 eV where HSE06 gives 4.2.", "The remaining notes are on the crystal's structure and ground state.", "In our tests on compounds of Rh, Ir, Pd, Pt or Au with oxygen or a halogen, the gap in r²SCAN was typically 30 to 50% narrower than HSE06's, which may itself be too wide."], "caution": "Some of these results are doubtful; see the notes after them.", "values": {"host_band_gap_eV": 4.84, "stable_charges": [2, 1, 0], "further_charges_may_be_stable": true, "transition_levels": [{"charges": "+2/+1", "above_valence_band_eV": 1.58, "below_conduction_band_eV": 3.26}, {"charges": "+1/0", "above_valence_band_eV": 4.5, "below_conduction_band_eV": 0.34}]}, "structure": {"cell": {"a": 11.685, "c": 5.709}, "sites": [["Pd", "4a", 0, 0, 0], ["Pd", "8d", 0.4196, 0.25, 0.125], ["B", "8d", 0.9992, 0.25, 0.125], ["B", "16e", 0.1483, 0.6846, 0.4465], ["O", "8d", 0.2487, 0.25, 0.125], ["O", "8d", 0.5893, 0.25, 0.125], ["O", "16e", 0.0698, 0.6625, 0.248], ["O", "16e", 0.0736, 0.1872, 0.2913]], "relaxed_in": "r²SCAN", "starting_structure": "a measured one from the Crystallography Open Database"}, "ground_state": {"method": "r²SCAN", "program": "our DFT code", "energy_above_hull_meV_per_atom": 0, "magnetic_order": "none"}, "notes_on_the_results": {"notes": ["Charges from +2 to 0 were calculated, in a supercell of 126 atoms whose images lie 11.7 Å apart. There, at one mean-value k-point, away from Γ, VASP relaxed nine defect structures with PBEsol, and then, with r²SCAN, the best at each charge that the defect held. A relaxation stops, often at its first step in the second functional, once it is predicted to gain under 4 meV more in the first or 8 meV in the second, and that gain is counted. One that runs out of steps may have up to 50 meV left. The size correction (after Kumagai and Oba) uses a static permittivity of 6.3 to 6.5 by axis. Of three sites it is on the one that is lowest at a charge of +2, by 0.42 and 0.96 eV in PBEsol. Its other charges were started only there, and on another site its levels may differ. Of the four sites that O has, only three were calculated.", "As the Fermi level rises through the gap, the defect's charge goes from +2 to +1, then 0. (+2/+1) lies 1.58 eV above the valence-band top and 3.26 eV below the conduction-band bottom. (+1/0) lies 4.50 eV above the valence-band top and 0.34 eV below the conduction-band bottom. No negative state was found to be stable in the gap.", "Counting from the valence-band top, the study from r²SCAN's energies, in HSE06's gap of 2.9 eV, has (+2/+1) at 0.83 eV; (+1/0) at 2.34 eV. That puts (+2/+1) 2.10 eV and (+1/0) 0.58 eV below HSE06's conduction-band bottom.", "At a charge of +2, its 2 nearest B (at first 1.46 Å away) move about 0.45 Å outwards. At a charge of +1, with one unpaired electron and 87% of the atoms' spin on one Pd, its 2 nearest B (at first 1.46 Å away) move about 0.45 Å outwards. At a charge of 0, its 2 nearest B (at first 1.46 Å away) move about 0.2 Å outwards.", "At a charge of 0, DD-RSH-CAM leaves a force of 0.8 eV/Å, net of any in the perfect cell, on an atom, so that state might gain up to some tenths of an eV by relaxing.", "No run was made at a negative charge, since the search stops where PBEsol shows no level of the defect's own for more electrons, so such a state isn't ruled out."]}, "run_times": {"this_property": ["Our DFT code, r²SCAN DFPT permittivity and Born charges with their ground state (42 atoms, 81 k-points, further k-points of its own for the field's response): 57 s on 16 vCPUs (AMD EPYC).", "Our DFT code, RPA@r²SCAN dielectric matrix at one q-point with its ground state (42 atoms, 3 k-points, 1,626 empty bands, 150 eV screening cutoff): 2.1 min on 16 vCPUs (Intel Xeon).", "Our DFT code, DD-RSH-CAM single point (42 atoms, 45 k-points): 4.3 min on 16 vCPUs (Intel Xeon).", "Our DFT code, DD-RSH-CAM's screened stand-in single point with band energies (42 atoms, 45 k-points, bands at 2 k-points): 6.2 min on 16 vCPUs (Intel Xeon).", "Our DFT code, r²SCAN single point (42 atoms, 24 k-points): 22 s on 4 vCPUs (Intel Xeon).", "Our DFT code, HSE06 single point with band energies (42 atoms, 45 k-points, bands at 2 k-points): 4.4 min on 16 vCPUs (Intel Xeon).", "Our DFT code, r²SCAN single point with band energies (42 atoms, 45 k-points, bands at 4 k-points): 27 s on 4 vCPUs (Intel Xeon).", "Our DFT code, r²SCAN DFPT Γ-point phonons, permittivity and Born charges with their ground state (42 atoms, 81 k-points, further k-points of its own for the field's response): 5.7 min on 16 vCPUs (AMD EPYC).", "pydefect, finite-size charge corrections, 10 runs: 1 to 3 s each on 4 vCPUs, summing to 21 s.", "Its runs, timed or not, include those on the perfect crystal, and the semilocal search for the defect's structures."]}}